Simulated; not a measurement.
{"material": "amorphous SiO₂/largely crystalline HfO₂ with an oxide layer of 75% Dy and 25% Ca", "family": "dipole layers between amorphous silica and largely crystalline hafnia", "design": {"dopant": "Ca", "codopant": "Dy", "share": 75}, "added_cations_1e14_per_cm2": {"Ca": 1.81, "Dy": 5.44}, "method": "Learned potentials made this structure. NEP89 quenched the two films, and PET-MAD relaxed them, and then, with every mass set to 25 u, melted the middle of the stack at 5000 K, held it at 3200 K for 4.5 ps, cooled it to 1400 K in 9 ps and then to 100 K, and relaxed it. r²SCAN in our DFT code at 500 eV (PAW, Γ point, dipole correction) then relaxed it for up to 12 steps, towards 0.12 eV/Å. Atoms tagged 0 stayed where the potentials put them, and those tagged 2 moved as one body. The undoped stacks' and crystalline oxides' values were calculated beforehand in our DFT code, with the same PAW files. A threshold shift is the vacuum step of a blank, which is the same stack with a layer of HfO₂, less this stack's. The learned potential is poor for open 4f shells, so it melted Y in place of Dy, and only the DFT relaxation tells the two apart. There Dy is trivalent, with its 4f electrons held in the core, so their levels are left out of the gap.", "check_against_measurements": "This method missed its check: for six elements, differences between mean shifts were 0.32 V off, where 0.25 was allowed and predicting no change gives 0.44. That supports a large change's direction, and not its size. The other quantities are unchecked. No measured shift was compared for Ca. Measured with Dy alone, in other stacks: about −0.25 V from a 1 nm cap, of which an unknown share reached the interface (Van Elshocht et al., Journal of Vacuum Science and Technology B 27, 209, 2009).", "limits": "There is no silicon channel, gate metal or fixed charge, and the layer was put at the interface by hand. The potentials have no explicit long-range electrostatics. PET-MAD's energies favour large dipoles more than r²SCAN's do, so it probably exaggerates differences between layers. The slab's free faces can set its gap. The melt's height is fixed by an assumed volume for each oxide, which the added thickness mostly repeats.", "note": "This is one small glass. Its step scatters from glass to glass by 0.6 to 1.2 V, depending on the layer, so only the mean of many is a prediction. A state's shares are as our DFT code divides it among the atoms, and another division would give other shares.", "caution": "Some of these results are doubtful; see the notes after them.", "zero_of_the_shifts": "The blank only adds HfO₂ to HfO₂, which should shift nothing, yet its vacuum step lies 0.26 ± 0.05 V from that of the stack with no layer, for an unknown cause. So the zero of these shifts is unsure by about that much, and those from the blank were mostly more negative than the measured ones.", "threshold_shift_of_all_cells_V": {"mean": -0.595, "standard_error": 0.078, "cells": 128, "mean_from_the_stack_with_no_layer": -0.33}, "r2SCAN": {"vacuum_step_hafnia_less_silica_eV": -1.268, "slab_gap_eV": 3.971, "highest_filled_state_shares": {"Si": 0.0, "O": 0.95, "Hf": 0.04, "Dy": 0.02, "Ca": 0.0}, "lowest_empty_state_shares": {"Si": 0.0, "O": 0.39, "Hf": 0.61, "Dy": 0.0, "Ca": 0.0}, "threshold_shift_V": -0.348, "largest_force_left_eV_per_angstrom": 0.937, "dopants": {"Ca": {"effective_coordination_number": 4.26, "oxygen_bond_angstrom": 2.311, "share_of_its_oxygens_on_Si": 0.7, "share_of_its_oxygens_on_Hf": 0.5}, "Dy": {"effective_coordination_number": 5.06, "oxygen_bond_angstrom": 2.236, "share_of_its_oxygens_on_Si": 0.46, "share_of_its_oxygens_on_Hf": 0.62}}, "Si_O_Si_bridges": 41, "oxygens_on_one_Si": 14, "O_O_bonds": 0}, "structure_from_the_learned_potentials": {"cell_angstrom": [10.5, 10.5, 29.0], "elements": "Si O Si O O O O O O Si O O O O Si Si O Si O Si O O O O Si O Si Si O O Si O O Si Si Si O O O Si O Si O O O Si Si Si Si O O O O O O O O O O O Si Si O O Si O O Si O O O O Hf O O O O O O O O O O O Hf Hf Hf O Hf O O O O O Hf Hf O O Hf O Hf O O O Hf O O O O Hf Hf O O Hf O O O O Hf Hf O O Hf Hf O O Hf O O Hf O O O Hf Hf O O O Hf O Hf O Hf O O O O O O O O Dy O Ca Dy O Dy Ca Dy Dy O Dy O", "tags": "1110101011001010111000011000011000001001101011011110011011100010000111001111212221121112122211122121222212112221222121112112111221111221122122221111111111111111111", "positions_angstrom": [[6.37, 8.89, 14.021], [8.991, 2.286, 12.006], [2.66, 8.095, 11.625], [9.895, 1.526, 6.224], [6.514, 2.496, 12.838], [2.95, 8.216, 5.501], [7.772, 8.802, 14.834], [3.954, 6.67, 8.926], [2.909, 5.796, 14.5], [9.703, 4.54, 15.342], [7.539, 0.433, 5.455], [5.524, 9.154, 5.426], [1.174, 7.285, 11.804], [8.316, 4.594, 7.867], [8.044, 9.261, 11.54], [4.426, 3.384, 8.749], [3.359, 3.794, 12.614], [7.228, 4.444, 9.077], [1.964, 2.66, 10.476], [0.412, 2.685, 6.766], [1.203, 8.597, 7.413], [1.874, 0.763, 8.391], [1.94, 2.366, 6.35], [7.3, 5.857, 9.896], [8.203, 6.051, 11.229], [10.326, 4.081, 6.202], [7.068, 9.426, 5.897], [8.041, 10.284, 8.496], [0.317, 2.795, 8.395], [5.29, 8.914, 10.113], [10.029, 1.048, 11.853], [9.375, 7.399, 7.447], [2.1, 6.208, 6.996], [9.219, 7.242, 5.829], [4.06, 9.236, 6.156], [2.875, 1.327, 7.201], [0.7, 1.177, 12.954], [3.12, 4.274, 8.421], [8.546, 5.795, 5.504], [7.635, 3.205, 11.906], [6.77, 9.595, 12.488], [1.636, 7.568, 6.223], [8.188, 7.641, 11.603], [5.764, 4.244, 8.396], [7.414, 3.289, 10.243], [3.287, 2.674, 11.461], [8.265, 1.59, 6.332], [4.152, 8.297, 9.222], [0.434, 6.691, 10.473], [4.508, 2.877, 10.314], [7.743, 10.052, 10.092], [0.289, 7.352, 5.296], [3.415, 0.221, 6.157], [9.762, 5.703, 10.943], [2.747, 8.7, 10.118], [9.588, 9.929, 8.16], [7.695, 4.867, 12.278], [2.501, 9.021, 12.973], [9.315, 10.081, 12.153], [7.849, 1.303, 7.911], [10.303, 8.498, 8.21], [2.657, 5.803, 8.47], [1.45, 5.901, 9.535], [7.112, 9.356, 7.529], [8.732, 4.411, 6.323], [4.313, 8.902, 7.707], [8.168, 8.371, 5.295], [1.084, 1.794, 9.423], [0.049, 0.95, 10.325], [10.365, 8.014, 9.74], [4.19, 2.051, 7.847], [7.878, 3.098, 5.83], [4.283, 9.823, 18.363], [4.303, 8.516, 19.892], [0.802, 5.967, 20.065], [9.702, 0.862, 17.758], [0.79, 4.302, 23.704], [9.038, 8.845, 17.698], [4.291, 4.302, 23.704], [0.791, 9.551, 23.704], [9.543, 1.893, 21.695], [6.386, 3.675, 18.553], [4.036, 3.158, 19.349], [7.791, 9.55, 23.704], [7.662, 10.383, 17.795], [4.504, 4.801, 18.209], [6.125, 7.535, 19.593], [4.292, 9.55, 23.704], [2.576, 7.286, 19.484], [6.042, 9.868, 21.884], [6.04, 1.895, 21.695], [9.542, 9.867, 21.884], [7.776, 8.668, 19.966], [3.732, 6.949, 11.817], [0.618, 4.878, 18.359], [2.54, 8.4, 23.275], [4.288, 7.11, 23.642], [9.575, 6.308, 18.058], [9.542, 3.151, 23.277], [9.514, 3.136, 14.676], [4.292, 5.736, 22.174], [7.793, 4.301, 23.705], [7.794, 7.109, 23.645], [4.293, 1.861, 23.651], [9.471, 7.674, 19.594], [2.541, 4.62, 21.886], [2.9, 8.45, 17.78], [5.762, 7.416, 13.866], [9.542, 4.615, 21.882], [6.042, 3.15, 23.278], [9.542, 8.4, 23.276], [7.769, 1.109, 19.66], [0.791, 7.109, 23.648], [4.293, 0.488, 22.179], [2.536, 7.146, 21.691], [4.341, 5.991, 20.003], [0.792, 1.86, 23.65], [4.302, 0.656, 20.078], [7.812, 5.033, 18.203], [2.391, 0.434, 13.805], [2.543, 1.898, 21.696], [2.668, 0.594, 18.0], [9.754, 1.897, 19.423], [2.541, 3.152, 23.279], [0.791, 0.74, 20.105], [0.812, 8.452, 19.396], [2.523, 1.772, 19.568], [6.043, 4.618, 21.886], [6.042, 7.144, 21.692], [5.829, 2.037, 19.53], [6.076, 6.192, 17.974], [1.104, 3.057, 19.017], [9.249, 3.762, 18.822], [7.793, 0.486, 22.177], [0.791, 5.737, 22.175], [7.529, 0.847, 16.071], [2.539, 5.627, 18.131], [7.792, 1.859, 23.646], [0.793, 0.488, 22.178], [7.787, 6.06, 19.997], [7.794, 5.735, 22.175], [9.545, 7.143, 21.693], [6.041, 8.401, 23.274], [2.543, 9.872, 21.887], [6.105, 8.945, 17.98], [0.449, 8.105, 15.824], [4.332, 4.026, 16.389], [1.265, 0.189, 15.39], [0.591, 4.42, 16.322], [5.325, 10.061, 14.499], [5.655, 0.935, 17.906], [8.932, 7.409, 15.974], [3.482, 1.159, 12.032], [5.395, 0.359, 11.079], [0.941, 9.623, 17.378], [10.011, 5.894, 14.455], [1.314, 7.138, 14.184], [9.63, 1.05, 15.158], [5.776, 1.582, 14.938], [2.626, 3.762, 15.188], [8.366, 5.039, 16.216], [4.628, 5.744, 13.188], [3.534, 1.789, 14.752]]}, "structure_after_r2SCAN": {"cell_angstrom": [10.5, 10.5, 29.0], "elements": "Si O Si O O O O O O Si O O O O Si Si O Si O Si O O O O Si O Si Si O O Si O O Si Si Si O O O Si O Si O O O Si Si Si Si O O O O O O O O O O O Si Si O O Si O O Si O O O O Hf O O O O O O O O O O O Hf Hf Hf O Hf O O O O O Hf Hf O O Hf O Hf O O O Hf O O O O Hf Hf O O Hf O O O O Hf Hf O O Hf Hf O O Hf O O Hf O O O Hf Hf O O O Hf O Hf O Hf O O O O O O O O Dy O Ca Dy O Dy Ca Dy Dy O Dy O", "tags": "1110101011001010111000011000011000001001101011011110011011100010000111001111212221121112122211122121222212112221222121112112111221111221122122221111111111111111111", "positions_angstrom": [[6.291, 9.161, 14.061], [8.751, 2.087, 12.003], [2.817, 7.987, 11.583], [9.895, 1.526, 6.224], [6.33, 2.708, 12.777], [2.95, 8.216, 5.501], [7.627, 9.278, 15.036], [3.954, 6.67, 8.926], [3.044, 5.932, 14.338], [9.802, 4.845, 14.672], [7.539, 0.433, 5.455], [5.524, 9.154, 5.426], [1.33, 7.192, 11.752], [8.316, 4.594, 7.867], [8.001, 9.268, 11.524], [4.426, 3.384, 8.749], [3.316, 3.798, 12.549], [7.225, 4.47, 9.062], [1.942, 2.634, 10.448], [0.412, 2.685, 6.766], [1.203, 8.597, 7.413], [1.874, 0.763, 8.391], [1.94, 2.366, 6.35], [7.302, 5.883, 9.873], [8.207, 6.075, 11.206], [10.326, 4.081, 6.202], [7.068, 9.426, 5.897], [8.041, 10.284, 8.496], [0.317, 2.795, 8.395], [5.342, 8.924, 10.084], [9.944, 1.003, 11.727], [9.375, 7.399, 7.447], [2.1, 6.208, 6.996], [9.219, 7.242, 5.829], [4.06, 9.236, 6.156], [2.875, 1.327, 7.201], [0.694, 1.226, 12.702], [3.12, 4.274, 8.421], [8.546, 5.795, 5.504], [7.552, 3.232, 11.872], [6.78, 9.718, 12.512], [1.636, 7.568, 6.223], [8.098, 7.652, 11.611], [5.764, 4.244, 8.396], [7.416, 3.318, 10.219], [3.269, 2.676, 11.404], [8.265, 1.59, 6.332], [4.201, 8.284, 9.209], [0.472, 6.693, 10.464], [4.505, 2.901, 10.303], [7.72, 10.072, 10.086], [0.289, 7.352, 5.296], [3.415, 0.221, 6.157], [9.758, 5.748, 10.911], [2.818, 8.663, 10.108], [9.588, 9.929, 8.16], [7.697, 4.893, 12.254], [2.629, 8.954, 12.894], [9.344, 9.999, 12.092], [7.849, 1.303, 7.911], [10.303, 8.498, 8.21], [2.657, 5.803, 8.47], [1.429, 5.871, 9.499], [7.112, 9.356, 7.529], [8.732, 4.411, 6.323], [4.313, 8.902, 7.707], [8.168, 8.371, 5.295], [1.06, 1.784, 9.399], [-0.073, 0.968, 10.199], [10.403, 8.031, 9.747], [4.19, 2.051, 7.847], [7.878, 3.098, 5.83], [4.271, 9.764, 17.667], [4.274, 8.474, 19.224], [0.861, 5.876, 19.412], [9.658, 0.914, 17.054], [0.796, 4.238, 23.026], [9.031, 8.936, 17.346], [4.298, 4.239, 23.026], [0.798, 9.488, 23.027], [9.55, 1.829, 21.017], [6.393, 3.636, 17.91], [4.039, 3.117, 18.615], [7.798, 9.486, 23.026], [7.618, 10.449, 16.898], [4.539, 4.783, 17.533], [6.119, 7.507, 18.96], [4.299, 9.487, 23.026], [2.591, 7.238, 18.816], [6.049, 9.804, 21.207], [6.046, 1.831, 21.017], [9.549, 9.804, 21.206], [7.72, 8.558, 19.535], [3.967, 6.919, 11.791], [0.599, 4.868, 17.73], [2.547, 8.337, 22.597], [4.295, 7.047, 22.964], [9.501, 6.31, 17.476], [9.549, 3.087, 22.599], [10.093, 3.454, 13.944], [4.298, 5.672, 21.496], [7.8, 4.238, 23.027], [7.8, 7.046, 22.967], [4.3, 1.797, 22.974], [9.417, 7.686, 19.001], [2.548, 4.556, 21.208], [2.879, 8.416, 17.125], [5.961, 7.591, 13.961], [9.549, 4.551, 21.204], [6.048, 3.087, 22.6], [9.549, 8.336, 22.598], [7.751, 1.089, 18.946], [0.798, 7.045, 22.971], [4.3, 0.425, 21.501], [2.542, 7.083, 21.013], [4.392, 5.933, 19.319], [0.799, 1.796, 22.972], [4.319, 0.615, 19.386], [7.806, 4.996, 17.553], [2.328, 0.39, 13.586], [2.55, 1.834, 21.019], [2.686, 0.578, 17.353], [9.718, 1.877, 18.747], [2.548, 3.089, 22.601], [0.772, 0.698, 19.38], [0.842, 8.365, 18.892], [2.528, 1.763, 18.889], [6.05, 4.555, 21.209], [6.049, 7.08, 21.015], [5.836, 1.977, 18.85], [6.108, 6.182, 17.276], [1.112, 3.003, 18.225], [9.274, 3.747, 18.16], [7.8, 0.422, 21.499], [0.798, 5.674, 21.497], [7.568, 1.335, 15.471], [2.591, 5.539, 17.471], [7.798, 1.796, 22.969], [0.8, 0.424, 21.5], [7.764, 5.98, 19.346], [7.8, 5.671, 21.497], [9.552, 7.08, 21.015], [6.048, 8.337, 22.597], [2.549, 9.808, 21.21], [6.134, 8.984, 17.437], [0.352, 8.015, 15.739], [4.565, 4.012, 15.622], [1.052, -0.028, 14.969], [0.664, 4.889, 15.682], [5.148, 10.232, 14.462], [5.605, 0.965, 17.144], [8.837, 7.499, 15.592], [3.514, 1.158, 11.932], [5.408, 0.396, 11.003], [0.834, 9.7, 17.032], [9.93, 6.285, 13.894], [1.437, 7.304, 14.145], [9.69, 1.415, 14.72], [5.532, 1.946, 14.911], [2.522, 3.862, 14.663], [8.397, 5.05, 15.547], [4.887, 5.848, 13.318], [3.248, 1.801, 14.653]]}, "notes_on_the_results": {"known_limit": "Where our DFT code holds a lanthanide's 4f shell in the core, it uses pslibrary's PAW files with an added f projector. That projector was set by agreement with VASP, so a repeat in VASP isn't wholly independent. "}, "run_times": ["melt and quench of 2 cells with the learned potential PET-MAD, 64 runs (163 atoms): 2,611 to 8,496 s each on 4 vCPUs (AMD EPYC, Intel Xeon).", "r²SCAN relaxation in our DFT code, 128 runs (163 atoms): 133 to 1,072 s each on 16 vCPUs (AMD EPYC, Intel Xeon).", "HSE06 single point in our DFT code, 4 runs (163 atoms): 507 to 1,267 s each on 16 vCPUs (AMD EPYC, Intel Xeon)."]}